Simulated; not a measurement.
{"formula": "ZnPtF6", "space_group": "R-3", "property": "point defect", "of": {"defect": "Co on Zn's site"}, "method": {"name": "HSE06 supercell at one k-point, with the atoms held where r²SCAN left them after a search in PBEsol, and corrected for its size", "program": "VASP 6.6.1, with our DFT code for the band gap and the permittivities, and pydefect 0.10.1 for the correction", "known_error": "Twelve levels of V to Ni in five semiconductors, none an oxide or halide, lay 0.2 eV too near the valence band on average and up to 0.75."}, "notes": ["Charges from +3 to −1 were calculated, in a supercell of 64 atoms whose images lie 9.9 Å apart. There, at one k-point, VASP relaxed 21 defect structures with PBEsol, and then, with r²SCAN, the best at each charge that the defect held. A relaxation stops, often at its first step in the second functional, once it is predicted to gain under 4 meV more in the first or 8 meV in the second, and that gain is counted. One that runs out of steps may have up to 50 meV left. The size correction (after Kumagai and Oba) uses a static permittivity of 5.3 to 6.1 by axis.", "The remaining notes are on the crystal's structure and ground state.", "In our tests on compounds of Rh, Ir, Pd, Pt or Au with oxygen or a halogen, the gap in r²SCAN was typically 30 to 50% narrower than HSE06's, which may itself be too wide.", "With spin–orbit coupling a gap in r²SCAN is usually too narrow, so it needn't be nearer the real one than the gap without."], "caution": "Some of these results are doubtful; see the notes after them.", "values": {"stable_charges": null, "transition_levels": null}, "structure": {"cell": {"a": 4.971, "c": 13.79}, "sites": [["Zn", "3a", 0, 0, 0], ["Pt", "3b", 0, 0, 0.5], ["F", "18f", 0.0084, 0.3556, 0.2488]], "relaxed_in": "r²SCAN", "starting_structure": "a measured one from the Crystallography Open Database"}, "ground_state": {"method": "r²SCAN", "program": "our DFT code", "energy_above_hull_meV_per_atom": 0, "magnetic_order": "none"}, "notes_on_the_results": {"notes": ["VASP then ran HSE06 on three of the defect's structures and on the perfect cell, with the atoms held. Those are the states that were stable in r²SCAN or might become so, and the hybrid hasn't tested any other charge. The valence-band top is the perfect cell's highest level, moved by r²SCAN's step from its k-point to the true top, and the gap of 4.4 eV is HSE06's by our DFT code. These values leave out spin–orbit coupling, which narrows the ground state's gap by 0.11 eV.", "Its levels in HSE06 aren't settled, since not every run finished soundly.", "Counting from the valence-band top, the study from r²SCAN's energies, in the same gap, has (+1/0) at 1.30 eV; (0/−1) at 3.91 eV. Not all of that study's levels are settled.", "These further numbers aren't settled. By HSE06's own states, at +1 and 0, (+1/0) lies 0.88 eV above the valence-band top."]}, "run_times": {"this_property": ["Our DFT code, r²SCAN single point (8 atoms, 98 k-points): 3 s on 4 vCPUs (Intel Xeon).", "Our DFT code, HSE06 single point with band energies (8 atoms, 98 k-points, bands at 1 k-point): 16 s on 16 vCPUs (Intel Xeon).", "Our DFT code, r²SCAN single point with band energies (8 atoms, 6×6×6 k-mesh, bands at 4 k-points): 5 s on 4 vCPUs (Intel Xeon).", "Our DFT code, r²SCAN DFPT Γ-point phonons, permittivity and Born charges with their ground state (8 atoms, 196 k-points): 1.9 min on 16 vCPUs (Intel Xeon).", "pydefect, finite-size charge corrections, 22 runs: 2 s each on 4 vCPUs (AMD EPYC), summing to 44 s.", "Its runs, timed or not, include those on the perfect crystal, and the semilocal search for the defect's structures."]}}